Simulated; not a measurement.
{"film": "amorphous In–Zn oxide (In:Zn = 5:1)", "defect": "an oxygen vacancy", "series": "Oxygen vacancies in amorphous In–Zn oxide (In:Zn = 5:1), from site to site", "method": "Plane-wave PAW DFT in our DFT code, at the one k-point (¼, ¼, ¼) and at the film's own fixed lattice. r²SCAN found the structures, with the middle of a smooth cutoff at 330 eV in the searches and then at 540 eV. HSE06, DD-PBE0 and HISS are single points at those structures, at 510 eV. DD-PBE0 has 1/ε∞ = 0.244 of exact exchange, by the film's calculated ε∞, and HISS is a double range-separated hybrid. An even number of electrons was relaxed without spin, and then tested for a lower magnetic state in r²SCAN, but in the hybrids only at saddles with a narrow gap. \"HSE06, relaxed\" is no single point, but has each structure converged again in HSE06. At each charge DFT relaxed starting structures about the site, and for a full shell that stayed there a learned potential proposed more. The lowest form at the site was taken, which needn't be the lowest in the cell. Where hops were searched, it then settled, step by step, into any lower minimum that it reaches with its electrons kept, either over less than 0.2 eV or, if that minimum is no hop away, by a way no higher than its lowest hop. Values are for the settled form unless they say otherwise. A vacancy lies at that O site of the perfect film which is left over when all O are matched to those by the least movement, so it can move while trapped electrons stay on some of the same metals. An ionised one often settles at another site, and its main level then includes that move. Annealing, which wasn't done, would let an ionised one find lower sites and the glass close up further about it, and so raise its levels. A formation energy has the Fermi level at the conduction edge, counts O from ½O₂ and H from ½H₂ at rest, and has Kumagai and Oba's correction for a charge's images. A level (q/q′) is the Fermi level at which those charges tie. Levels are counted from the same method's conduction edge in the perfect cell, with its atoms at rest, so a negative one is in the gap and a positive one in the band. That edge is at Γ, from a 2×2×2 mesh. Electrons that spread over more than a quarter of the atoms are the band's, and give no value. Atoms' shares and charges, lengths and harmonic wavenumbers are r²SCAN's. A free energy adds the ideal gas and three modes for each atom that comes or goes, and no other change in the film's vibrations or edges. To see whether the glass itself had relaxed, each full shell's form was undone, with any missing O put back in the best of up to 25 holes. A form one hop away wasn't, and may include such a gain. It's the end of one of the lowest few hops, and others may end lower. In, Ga and Zn count as bonded to O within 2.65, 2.35 and 2.5 Å, and to H within 2.45, 2.2 and 2.25. A bond to O is broken or made if it passes that by 0.15 Å on both sides. Coordinates are in Å from the O, the vacant site, the H or the middle of two H.", "film's_making": "The film is modelled by 7 cubic, periodic and stoichiometric cells of 174 atoms, with no surface and no hydrogen of their own. A learned potential cooled each from a melt, at 30 K/ps from 1,900 to 700 K, at no pressure. Most compositions were cooled more slowly, but those like this one then tend to crystallise. 1 more of this film's cells was dropped for beginning to crystallise. r²SCAN relaxed the cells to zero pressure, though a cube keeps a shear stress of about 1 GPa, and aged them: it put a vacancy (neutral, and +2) or a proton at each O, or a hydride beside each metal atom, relaxed, undid that and relaxed again, and kept any form that was over 0.04 eV lower with no O–O or metal–metal bond. A wider search can still find lower ones. A sputtered or ALD film isn't made so, and its structure may differ.", "known_errors": "At 34 sites r²SCAN's search was repeated with twice the effort and another seed. Of their 60 forms, 49 kept their energy within 0.05 eV. Seven came out lower, by up to 0.4 eV (about 30% of r²SCAN's gap), and four higher, by up to 0.75. Forms in five compositions were relaxed again in cells eight times as large, in r²SCAN at the lower cutoff and with no new search. Some bare vacancies then gave their electrons to the band, and fell by 0.4 to 1.5 eV (30% of r²SCAN's gap or more), so the small cell can hold forms that a film wouldn't. They were all three neutral ones whose filled level lay within 0.3 eV of the conduction edge, three of 13 from there to 0.7, and seven of nine at +1 within 0.6, but none of 13 deeper forms. With electrons kept at the defect, 39 levels moved by 0.05 eV (root mean square; 4% of that gap), and 81 formation energies by 0.06, but 20 others, in which more than five atoms move over 0.5 Å, by 0.18 (15%). At the same structures, 16 r²SCAN levels differed in VASP by 0.04 eV, and 40 formation energies by 0.07 (root mean squares; 3 and 5% of the gap). From each method's conduction edge, 29 levels lay on average 0.57 eV higher in r²SCAN than in the RPA with G₀W₀'s edge, and 0.40 higher in HSE06 (19 and 14% of G₀W₀'s gap). DD-PBE0's and HISS's differed from the RPA's by 2 and 5% of it (root mean squares), though their gaps are 17% wider. Where the ionised vacancy barely stays at its site, how far it settles depends on the search. ", "lab_check": "We found no measured thermodynamic level or formation energy of this defect in an amorphous film, so those and their trends with composition are unchecked. In crystalline ZnO, each method makes the vacancy deep, with no stable +1 charge, as is observed. Its filled level's depth there was 32% (1.0 eV) less than its absorption peak's energy in HSE06, which misses our bar of 0.8 eV, and 9 to 11% less in DD-PBE0 and HISS. With no bar set, 53 neutral vacancies' filled levels in amorphous InGaZnO₄ were compared with the mean optical depths of states in two sorts of transistor, which were put down to vacancies only by comparison with DFT. On average HSE06's were 17 and 31% too shallow, DD-PBE0's 36 and 13% too deep, and HISS's within 15%. HSE06's gap of amorphous InGaZnO₄ is 21% under measured ones, and DD-PBE0's and HISS's are 8 to 9% over.", "cell": {"atoms": "In60 Zn12 O102", "side_Å": 13.25, "film's_density_g/cm³": 6.63}, "site": "cell 4, site 76 (In3), an O that was chosen at random, apart from its cell's others", "that_O_in_the_perfect_film": {"its_metals_(and_how_many_O_each_has)": "In at 2.04 Å (5 O), In at 2.11 Å (6 O), In at 2.15 Å (6 O)", "Bader_charge_e": -1.28, "electron's_potential_energy_over_the_mean_at_O_eV": 0.48, "atoms_within_3.5_Å_xyz": "O 0.00 0.00 0.00; In 1.77 -1.02 0.03; In -1.51 -0.92 -1.15; In -0.10 1.34 1.68; O -1.57 -0.17 2.38; Zn -0.80 -1.96 1.96; O 1.45 2.39 0.85; O -1.31 -2.65 -0.03; O 0.15 -1.12 -2.78; O -1.80 0.84 -2.26; O 1.01 -2.58 1.31; O -1.91 2.31 0.75; O 1.69 0.40 2.72; O 2.71 -0.05 -1.83; In -1.52 2.71 -1.24"}, "cell's_gap_eV": {"r²SCAN": 0.75, "HSE06": 1.75, "DD-PBE0": 2.38, "HISS": 2.64, "HSE06, relaxed": 1.83}, "calculated_static_permittivity_in_the_correction": 15.4, "charges": [{"charge": "+2", "starting_structures": "27, of which 2 went to another place or bonding", "film's_change": {"furthest_move": "O by 0.82 Å", "move_over_0.5_Å": "2 O, 1 Zn and 1 In", "bonds_broken": "1 In–O and 1 Zn–O", "bonds_made": "1 In–O and 1 Zn–O"}, "atoms_within_3.5_Å_xyz": "In 1.95 -1.03 -0.08; In -0.02 1.58 1.86; O 1.43 1.97 0.46; O -1.38 -0.05 2.28; In -2.04 -1.00 -1.44; O -1.30 -2.43 -0.08; O 1.02 -2.38 1.21; Zn -0.80 -1.91 1.98; O -1.66 0.91 -2.18; O 0.00 -1.19 -2.75; O -1.79 2.34 0.76; O 2.53 -0.03 -1.83; O 1.71 0.54 2.75; In -1.49 2.80 -1.27", "formation_energy_eV": {"r²SCAN": 2.37, "HSE06": 2.49, "DD-PBE0": 3.06, "HISS": 3.66, "HSE06, relaxed": 2.56}, "of_which_the_images'_correction_in_r²SCAN_eV": 0.36, "a_lower_form_one_hop_away": {"hop": "the vacancy moves", "barrier_in_r²SCAN_eV": 0.54, "formation_energy_eV": {"r²SCAN": 1.62, "HSE06": 1.52, "DD-PBE0": 2.1, "HISS": 2.47, "HSE06, relaxed": 1.62}}}, {"charge": "+1", "starting_structures": "3, of which 3 gave electrons to the conduction band", "no_form": "r²SCAN found none here, and the hybrids weren't tried."}, {"charge": "0", "starting_structures": "72, of which 52 gave electrons to the conduction band and 4 went to another place or bonding", "trapped_electrons": {"of_the_highest_filled_level": "In with 4 O has 17% (and gains 0.57 e), In with 4 O has 16% (and gains 0.49 e)", "closest_of_those_metals": "In–In at 2.93 Å, against 5.13 in the perfect film"}, "film's_change": {"furthest_move": "In by 1.98 Å", "move_over_0.5_Å": "4 In and 3 O", "bonds_broken": "4 In–O", "bonds_made": "5 In–O"}, "atoms_within_3.5_Å_xyz": "In -0.14 1.33 -0.75; In 1.63 -0.91 -0.10; In 0.03 1.58 2.14; O -1.36 -2.42 -0.09; O -1.38 -0.08 2.41; O -1.58 2.19 0.72; O 1.38 2.31 0.75; In -2.20 -1.00 -1.40; O -1.64 0.89 -2.18; Zn -0.82 -1.92 1.99; O 0.95 -2.47 1.27; O 0.14 -1.16 -2.79; O 1.76 0.55 2.82; O 2.80 -0.08 -1.93; O 0.88 2.71 -1.99", "trapped_electrons'_Kohn–Sham_level_eV": {"r²SCAN": -0.6, "HSE06": -1.17, "DD-PBE0": -1.78, "HISS": -1.73, "HSE06, relaxed": -1.25}, "formation_energy_eV": {"r²SCAN": 3.41, "HSE06": 3.05, "DD-PBE0": 3.06, "HISS": 3.43, "HSE06, relaxed": 3.06}}], "level_(+2/0)_from_the_conduction_edge_eV": {"r²SCAN": 0.52, "HSE06": 0.28, "DD-PBE0": 0.0, "HISS": -0.12, "HSE06, relaxed": 0.25}, "that_level_with_the_lower_forms_one_hop_away_eV": {"r²SCAN": 0.89, "HSE06": 0.77, "DD-PBE0": 0.48, "HISS": 0.48, "HSE06, relaxed": 0.72}, "stable_charge_at_the_conduction_edge,_before_any_hop": {"r²SCAN": "+2", "HSE06": "+2", "DD-PBE0": "+2", "HISS": "0", "HSE06, relaxed": "+2"}, "those_methods_agree_on_it": false, "notes": ["At charge 0, the first starts gave no form, so further ones moved metals or an O by 1 to 3 Å, and how fast this one arises is unknown.", "At charge 0, a start in which the vacancy went to another site lay 0.3 eV lower in the search.", "In HISS, the other charge is the stable one after that hop."], "note_on_the_runs": "A run of rough relaxations has up to four, with the time of all and the steps of the longest.", "run_times": ["rough r²SCAN relaxations of a search, in our DFT code, 21 runs (173 to 174 atoms): 79 to 777 s each on 8 vCPUs (AMD EPYC).", "relaxations with a learned potential, and not DFT, 2 runs (173 atoms): 5 to 6 s each on one shared H100.", "rough r²SCAN relaxations of a search, in our DFT code, 23 runs (173 to 174 atoms): 104 to 2,791 s each on 4 vCPUs (AMD EPYC, Intel Xeon).", "r²SCAN relaxation and single point, in our DFT code, 2 runs (173 atoms): 179 to 220 s each on 8 vCPUs (AMD EPYC).", "single points in HSE06, DD-PBE0, HISS, with the search for lower states, in our DFT code, 2 runs (173 to 174 atoms): 41 to 54 s each on one H200.", "HSE06 relaxation and single point, in our DFT code, 2 runs (173 to 174 atoms): 22 to 27 s each on one H200.", "single points in HSE06, DD-PBE0, HISS, with the search for lower states, in our DFT code (173 atoms): 43 s on one H100.", "HSE06 relaxation and single point, in our DFT code (173 atoms): 24 s on one H100.", "the molecule O₂ in each method, in our DFT code (2 atoms): 76 s on one H200.", "r²SCAN force constants by finite differences, in our DFT code (174 atoms): 222 s on 8 vCPUs (AMD EPYC).", "rough r²SCAN relaxations of a search, in our DFT code (174 atoms): 12 s on one H200.", "r²SCAN relaxation and single point, in our DFT code (174 atoms): 16 s on one H200.", "single points in r²SCAN, HSE06, DD-PBE0, HISS, with the search for lower states, in our DFT code (174 atoms): 130 s on one H200.", "single points in HSE06, with the search for lower states, in our DFT code (174 atoms): 44 s on one H200."]}